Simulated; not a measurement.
{"formula": "HgInSeCl", "space_group": "P3m1", "property": "orbital make-up of the electronic states", "method": {"name": "r²SCAN+rVV10, with Löwdin's projections of the states", "program": "our DFT code", "known_error": "In our tests on 61 crystals, our DFT code and VASP agreed within 0.05 eV on a centre and 1 point on a share nine times in ten, but another choice of orbitals often changes a share by 10 to 60% of itself, and typically moves a centre by 0.1 eV, or by 0.3 for an early metal's d and 0.7 for a metal's p."}, "notes": ["Our DFT code projects the states on free atoms' orbitals, made orthogonal by Löwdin's method, and our own script averages over energy, so counts and shares are approximate.", "A shell's centre is the mean energy of the middle 80% of its filled states, over all its element's atoms, and its marks are the means around their 10% and 90% points. Its count includes its share of the bonds, so a formally empty shell has one too.", "Energies are from the valence-band top, and states are counted down to −17 eV. A shell may have gaps between its marks, so its centre is a mean and needn't be a level. Weight in a distant band can pull a mark far out, and the centre too.", "The shares of the highest filled and the lowest empty state are means over any states that are degenerate with them. Those within 0.3 eV can differ, since a flatter band nearby can outweigh that state.", "These states are calculated without spin–orbit coupling, which would split Hg 5d, In 5p and Se 4p.", "The remaining notes are on the crystal's structure and ground state.", "Without spin–orbit coupling, a narrow gap in r²SCAN+rVV10 of a compound of Sb, Te, Hg or Tl can be too wide as well as too narrow."], "caution": "Some of these results are doubtful; see the notes after them.", "values": {"filled_shells": {"Hg 5d": {"electrons_per_atom": 10.0, "centre_eV": -4.48, "lower_mark_eV": -4.6, "upper_mark_eV": -4.3}, "In 5s": {"electrons_per_atom": 1.0, "centre_eV": -6.71, "lower_mark_eV": -14.0, "upper_mark_eV": -4.3}, "In 5p": {"electrons_per_atom": 1.5, "centre_eV": null, "lower_mark_eV": null, "upper_mark_eV": -2.2}, "Se 4p": {"electrons_per_atom": 4.5, "centre_eV": -3.15, "lower_mark_eV": -5.9, "upper_mark_eV": -1.7}, "Cl 3p": {"electrons_per_atom": 5.4, "centre_eV": -2.74, "lower_mark_eV": -4.7, "upper_mark_eV": -1.8}}, "shares_within_0.3_eV_of_the_valence_band_top_percent": {"Cl 3p": 5, "Se 4p": 3, "In 5p": 2, "In 5s": 1, "the rest": 89}, "shares_within_0.3_eV_of_the_conduction_band_bottom_percent": {"In 5s": 43, "Se 4p": 28, "In 5p": 5, "Cl 3p": 4, "the rest": 19}, "shares_of_the_highest_filled_state_percent": {"Cl 3p": 7, "Se 4p": 1, "In 5p": 1, "the rest": 91}, "shares_of_the_lowest_empty_state_percent": {"In 5s": 46, "Se 4p": 27, "Cl 3p": 3, "In 5p": 3, "the rest": 20}}, "structure": {"cell": {"a": 4.017, "c": 9.036}, "sites": [["Hg", "1a", 0, 0, 0], ["In", "1b", "1/3", "2/3", 0.4486], ["Se", "1c", "2/3", "1/3", 0.3152], ["Cl", "1b", "1/3", "2/3", 0.707]], "relaxed_in": "r²SCAN+rVV10", "starting_structure": "a calculated one from the Alexandria database"}, "ground_state": {"method": "r²SCAN+rVV10", "program": "our DFT code", "energy_above_hull_meV_per_atom": 139, "magnetic_order": "none"}, "notes_on_the_results": {"notes": ["Part of In 5p lies far down, among the s bands, which pull its lower mark down to −14.5 eV, and can pull its centre too, which comes out at −6.09 eV, so neither is given as a value.", "The rest of the states lies in shells that aren't named, such as most elements' outer s, or in no orbital, as between the atoms. At the valence-band top it is so large that the named shells are a poor description. Most metals' empty p shells aren't projected on, so their neighbours' counts and shares take in part of that weight.", "The remaining notes are on the crystal's structure and ground state.", "The crystal's relaxation began in space group Cm with 4 atoms in the primitive cell, and ended within 0.03 Å of the higher symmetry of space group P3m1."]}, "run_times": {"this_property": ["Our DFT code, r²SCAN+rVV10 single point with density of states (4 atoms, 147 k-points, 1,536-point k-mesh for the density of states): 41 s on 16 vCPUs (Intel Xeon)."]}}